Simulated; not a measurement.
{"formula": "Ta4VW3", "space_group": "Pmmm", "property": "orbital make-up of the electronic states", "method": {"name": "r²SCAN, with Löwdin's projections of the states", "program": "our DFT code", "known_error": "In our tests on 61 crystals, our DFT code and VASP agreed within 0.05 eV on a centre and 1 point on a share nine times in ten, but another choice of orbitals often changes a share by 10 to 60% of itself, and typically moves a centre by 0.1 eV, or by 0.3 for an early metal's d and 0.7 for a metal's p."}, "notes": ["Our DFT code projects the states on free atoms' orbitals, made orthogonal by Löwdin's method, and our own script averages over energy, so counts and shares are approximate.", "A shell's centre is the mean energy of the middle 80% of its filled states, over all its element's atoms, and its marks are the means around their 10% and 90% points. Its count includes its share of the bonds, so a formally empty shell has one too.", "Energies are from the Fermi level, and states are counted down to −17 eV. A shell may have gaps between its marks, so its centre is a mean and needn't be a level. Weight in a distant band can pull a mark far out, and the centre too.", "Densities of states are of both spins, and are converged to about 5%, except beside narrow peaks and in dips. Those at the Fermi level are averaged over about 0.1 eV, so beside a steep edge they take in its tail.", "The rest of the states lies in shells that aren't named, such as most elements' outer s, or in no orbital, as between the atoms. Most metals' empty p shells aren't projected on, so their neighbours' counts and shares take in part of that weight.", "These states are calculated without spin–orbit coupling, which would split Ta 5d and W 5d.", "The remaining notes are on the crystal's structure and ground state.", "A non-collinear magnetic order, of which none was calculated, may be lower.", "r²SCAN can give a metal moments that are too large, or that the real one lacks, and can choose the wrong order."], "structure": {"cell": {"a": 3.222, "b": 4.546, "c": 9.112}, "sites": [["Ta", "1a", 0, 0, 0], ["Ta", "1c", 0, 0, 0.5], ["Ta", "2r", 0, 0.5, 0.2504], ["V", "1f", 0.5, 0.5, 0], ["W", "1h", 0.5, 0.5, 0.5], ["W", "2s", 0.5, 0, 0.2461]], "relaxed_in": "r²SCAN", "starting_structure": "a calculated one from the Alexandria database"}, "values": {"filled_shells": {"Ta 5d": {"electrons_per_atom": 4.0, "centre_eV": -2.12, "lower_mark_eV": -4.2, "upper_mark_eV": -0.6}, "V 3d": {"electrons_per_atom": 3.8, "centre_eV": -1.56, "lower_mark_eV": -3.4, "upper_mark_eV": -0.4}, "W 5d": {"electrons_per_atom": 5.0, "centre_eV": -2.05, "lower_mark_eV": -4.1, "upper_mark_eV": -0.5}}, "states_at_the_fermi_level_per_eV_per_atom": 0.76, "mean_states_per_eV_per_atom_in_ranges_from_the_fermi_level": {"−1.5 to 0 eV": 1.26, "−0.3 to 0 eV": 0.82, "0 to 0.3 eV": 0.65, "0 to 1.5 eV": 0.47}, "shares_at_the_fermi_level_percent": {"Ta 5d": 36, "W 5d": 30, "V 3d": 18, "the rest": 16}, "states_at_the_fermi_level_per_eV_per_atom_of_its_element": {"Ta 5d": 0.55, "V 3d": 1.09, "W 5d": 0.61}}, "ground_state": {"method": "r²SCAN", "program": "our DFT code", "energy_above_hull_meV_per_atom": 33, "magnetic_order": "antiferromagnetic"}, "notes_on_the_results": {"notes": ["Within 1.5 eV of the Fermi level the density of states, per eV and atom and averaged over about 0.1 eV, is highest (1.68) at −0.80 eV. It stays above half of that from −2.28 to −0.23 eV, which reaches beyond those 1.5 eV. Within 1.5 eV of the Fermi level it is lowest (0.32) at +1.40 eV."]}, "run_times": {"this_property": ["Our DFT code, r²SCAN single point with density of states (16 atoms, 288 k-points, 1,815-point k-mesh for the density of states, spin-polarised): 3.1 min on 16 vCPUs (AMD EPYC)."]}}